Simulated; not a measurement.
{"formula": "SmB3O6", "space_group": "C2/c", "property": "effective masses", "method": {"name": "r²SCAN without spin–orbit coupling or phonons, as the bare bands' conductivity masses, averaged over each edge's carriers at 300 K", "program": "Our DFT code and BoltzTraP2 26.3.1", "known_error": "We have no test with 4f electrons in the core, and in our tests against HSE06 with spin–orbit coupling, r²SCAN's mean masses were 8% off for the electrons of 12 semiconductors and 13% off for the holes of nine, which were mostly too light."}, "notes": ["A carrier's mass is the harmonic mean over directions.", "The distance to the next band is the least at one k-point, among the states within 0.1 eV of the edge.", "Real 4f levels, which are left out, can lie within the gap, and then take the place of a band edge.", "Coordinates of k are in the reciprocal axes of the conventional cell.", "The remaining notes are on the crystal's structure and ground state.", "A real form can lie above another if it is made at high pressure or temperature. DFT can also misrank two forms, as r²SCAN puts rutile above anatase, and hcp Co above bcc.", "Sm is calculated as trivalent, with its 4f electrons held in the core, so their moment and levels are left out. Its PAW file is pslibrary's, regenerated with an added f projector that was set by agreement with VASP.", "Sm's empty 4f level may really lie below the conduction band, and narrow the gap.", "The gap in r²SCAN is usually too narrow, unless a real 4f level lies inside it."], "caution": "The crystal's structure or ground state is in some doubt; see the notes after the results.", "structure": {"cell": {"a": 9.711, "b": 8.047, "c": 6.284, "beta": 126.3}, "sites": [["Sm", "4e", 0, 0.1995, 0.25], ["B", "4e", 0, 0.7796, 0.25], ["B", "8f", 0.2251, 0.4347, 0.0864], ["O", "8f", 0.1051, 0.1104, 0.7092], ["O", "8f", 0.1018, 0.3127, 0.9945], ["O", "8f", 0.2003, 0.4092, 0.503]], "relaxed_in": "r²SCAN", "starting_structure": "a measured one from the Crystallography Open Database"}, "values": {"electron_mass_mₑ": 2.4, "electron_masses_by_direction_mₑ": {"along b": 1.4, "at 15° from c": 2.3, "at 15° from the normal to the bc plane": 8.3}, "electron_density_of_states_mass_mₑ": 6.3, "effective_density_of_conduction_states_at_300_K_per_cm3": 4e+20, "conduction_bottom_at": "zone-boundary point k = (0.5, 0.5, 0)", "distance_to_the_next_conduction_band_eV": 0.29, "hole_mass_mₑ": 2.3, "hole_masses_by_direction_mₑ": {"at 2° from the normal to the bc plane": 1.2, "at 2° from c": 3.6, "along b": 5.8}, "hole_density_of_states_mass_mₑ": 3.7, "effective_density_of_valence_states_at_300_K_per_cm3": 1.8e+20, "valence_top_at": "near k = (0, 0.76, 0)", "distance_to_the_next_valence_band_eV": 0.12}, "ground_state": {"method": "r²SCAN", "program": "our DFT code", "energy_above_hull_meV_per_atom": 17, "magnetic_order_without_4f_moments": "none"}, "notes_on_the_results": {"notes": ["The remaining notes are on the crystal's structure and ground state.", "The crystal lies 17 meV per atom above another structure of this formula, one from the Materials Project in space group Pnma."]}, "run_times": {"this_property": ["Our DFT code, r²SCAN single point with band energies, 5 runs (20 atoms, 45 k-points): from 8 s (bands at 88 k-points) to 18 s (bands at 320 k-points) on 16 vCPUs (AMD EPYC), summing to 72 s.", "BoltzTraP2, band interpolation and Boltzmann transport (20 atoms, 5 bands, 598 irreducible k-points): 10 s on 4 vCPUs (AMD EPYC).", "Together these used 20 vCPU-minutes."]}}